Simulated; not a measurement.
{"series": "Ions by the loss of X from SnMeX, in the gas", "what_changes": "the ligand X", "about": "These values are gathered from the members' own records, and the series may have further members that aren't given here. A pair of members is compared in the methods that have both. The methods disagree on it if two put it in opposite orders, each by more than any stated margin, and it's otherwise too close to tell if one is within that margin. Signs are counted likewise. A percentage is null where the mean size is within the margin. Agreement between methods doesn't show that they're right.", "quantities": [{"quantity": "the threshold at 0 K of dissociative attachment, with the electron on what is lost, in eV", "methods_and_checks": ["A threshold is the least energy that an electron has to bring for the parts at rest, with no barrier or resonance calculated, and a negative one means that the step gives out energy. Single points in PySCF, in a triple-zeta basis with diffuse functions (quadruple zeta for CCSD(T)), on ωB97X-D3(BJ) structures, with a shared spin–orbit shift and, unless the value is vertical, zero-point energy. A member may never have been made. Each ion has the lowest form that any start reached. Other isomers weren't searched for, and may lie lower. Thresholds of attachment aren't checked against measurements."], "members": [{"member": "e⁻ + SnHMe → SnMe + H⁻ (X = H)", "ωB97M-V": 1.83, "PBE0-D3(BJ)": 1.91, "r²SCAN-D4": 1.85, "B2GP-PLYP-D3(BJ)": 1.99, "CCSD(T)": 1.88}, {"member": "e⁻ + SnMe2 → SnMe + CH3⁻ (X = Me)", "ωB97M-V": 2.31, "PBE0-D3(BJ)": 2.37, "r²SCAN-D4": 2.29, "B2GP-PLYP-D3(BJ)": 2.36, "CCSD(T)": 2.31}, {"member": "e⁻ + SnMeEt → SnMe + C2H5⁻ (X = Et)", "ωB97M-V": 2.4, "PBE0-D3(BJ)": 2.47, "r²SCAN-D4": 2.37, "B2GP-PLYP-D3(BJ)": 2.49, "CCSD(T)": 2.42}, {"member": "e⁻ + SnMe(CF3) → SnMe + CF3⁻ (X = CF3, trifluoromethyl)", "ωB97M-V": 0.69, "PBE0-D3(BJ)": 0.83, "r²SCAN-D4": 0.78, "B2GP-PLYP-D3(BJ)": 0.78, "CCSD(T)": 0.74}, {"member": "e⁻ + SnMe(vinyl) → SnMe + C2H3⁻ (X = vinyl, vinyl)", "ωB97M-V": 2.08, "PBE0-D3(BJ)": 2.19, "r²SCAN-D4": 2.11, "B2GP-PLYP-D3(BJ)": 2.22, "CCSD(T)": 2.13}, {"member": "e⁻ + SnMe(SiH3) → SnMe + SiH3⁻ (X = SiH3, silyl)", "ωB97M-V": 0.75, "PBE0-D3(BJ)": 0.85, "r²SCAN-D4": 0.78, "B2GP-PLYP-D3(BJ)": 0.96, "CCSD(T)": 0.8}, {"member": "e⁻ + SnMeF → SnMe + F⁻ (X = F)", "ωB97M-V": 1.75, "PBE0-D3(BJ)": 1.74, "r²SCAN-D4": 1.82, "B2GP-PLYP-D3(BJ)": 1.71, "CCSD(T)": 1.76}, {"member": "e⁻ + SnMeCl → SnMe + Cl⁻ (X = Cl)", "ωB97M-V": 0.41, "PBE0-D3(BJ)": 0.46, "r²SCAN-D4": 0.45, "B2GP-PLYP-D3(BJ)": 0.46, "CCSD(T)": 0.44}, {"member": "e⁻ + SnMeBr → SnMe + Br⁻ (X = Br)", "ωB97M-V": 0.13, "PBE0-D3(BJ)": 0.2, "r²SCAN-D4": 0.18, "B2GP-PLYP-D3(BJ)": 0.23, "CCSD(T)": 0.15}, {"member": "e⁻ + SnMeI → SnMe + I⁻ (X = I)", "ωB97M-V": -0.22, "PBE0-D3(BJ)": -0.12, "r²SCAN-D4": -0.17, "B2GP-PLYP-D3(BJ)": -0.04, "CCSD(T)": -0.19}, {"member": "e⁻ + SnMe(NH2) → SnMe + NH2⁻ (X = NH2, amido)", "ωB97M-V": 2.56, "PBE0-D3(BJ)": 2.61, "r²SCAN-D4": 2.59, "B2GP-PLYP-D3(BJ)": 2.59, "CCSD(T)": 2.54}, {"member": "e⁻ + SnMe(NMe2) → SnMe + NMe2⁻ (X = NMe2, dimethylamido)", "ωB97M-V": 2.2, "PBE0-D3(BJ)": 2.21, "r²SCAN-D4": 2.17, "B2GP-PLYP-D3(BJ)": 2.33, "CCSD(T)": 2.31}, {"member": "e⁻ + SnMe(OH) → SnMe + OH⁻ (X = OH, hydroxo)", "ωB97M-V": 2.21, "PBE0-D3(BJ)": 2.23, "r²SCAN-D4": 2.27, "B2GP-PLYP-D3(BJ)": 2.2, "CCSD(T)": 2.2}, {"member": "e⁻ + SnMe(OMe) → SnMe + OCH3⁻ (X = OMe, methoxo)", "ωB97M-V": 1.85, "PBE0-D3(BJ)": 1.81, "r²SCAN-D4": 1.84, "B2GP-PLYP-D3(BJ)": 1.92, "CCSD(T)": 1.91}], "agreement": {"margin": 0.05, "all methods": {"on_each_member's_sign": {"agree": 13, "disagree": 0, "too_close_to_tell": 1}, "on_each_pair's_order": {"agree": 82, "disagree": 1, "too_close_to_tell": 8}}, "PBE0-D3(BJ) against ωB97M-V": {"on_each_member's_sign": {"agree": 14, "disagree": 0}, "on_each_pair's_order": {"agree": 86, "disagree": 0, "too_close_to_tell": 5}, "mean_difference": 0.0579, "mean_absolute_difference_as_percent_of_the_mean_size": 4.3, "mean_absolute_difference_in_changes_between_members_as_percent_of_their_mean_size": 5.4}, "r²SCAN-D4 against ωB97M-V": {"on_each_member's_sign": {"agree": 14, "disagree": 0}, "on_each_pair's_order": {"agree": 85, "disagree": 0, "too_close_to_tell": 6}, "mean_difference": 0.0271, "mean_absolute_difference_as_percent_of_the_mean_size": 2.6, "mean_absolute_difference_in_changes_between_members_as_percent_of_their_mean_size": 4.1}, "B2GP-PLYP-D3(BJ) against ωB97M-V": {"on_each_member's_sign": {"agree": 13, "disagree": 0, "too_close_to_tell": 1}, "on_each_pair's_order": {"agree": 87, "disagree": 0, "too_close_to_tell": 4}, "mean_difference": 0.0893, "mean_absolute_difference_as_percent_of_the_mean_size": 6.3, "mean_absolute_difference_in_changes_between_members_as_percent_of_their_mean_size": 7.9}, "CCSD(T) against ωB97M-V": {"on_each_member's_sign": {"agree": 14, "disagree": 0}, "on_each_pair's_order": {"agree": 88, "disagree": 0, "too_close_to_tell": 3}, "mean_difference": 0.0321, "mean_absolute_difference_as_percent_of_the_mean_size": 2.4, "mean_absolute_difference_in_changes_between_members_as_percent_of_their_mean_size": 3.5}}}, {"quantity": "the threshold at 0 K of dissociative ionisation, in eV", "methods_and_checks": ["A threshold is the least energy that an electron has to bring for the parts at rest, with no barrier or resonance calculated, and a negative one means that the step gives out energy. Single points in PySCF, in a triple-zeta basis with diffuse functions (quadruple zeta for CCSD(T)), on ωB97X-D3(BJ) structures, with a shared spin–orbit shift and, unless the value is vertical, zero-point energy. A member may never have been made. Each ion has the lowest form that any start reached. Other isomers weren't searched for, and may lie lower. The check that follows covers only the members that are marked as within it. On 16 measured thresholds of dissociative ionisation (of halomethanes, three hydrides and three carbonyls), ωB97M-V is off by a mean of 0.25 eV (2.1%), which passes the limit of 3% that was set beforehand, as do its trends."], "members": [{"member": "e⁻ + SnHMe → SnMe⁺ + H + 2 e⁻ (X = H)", "ωB97M-V": 9.32, "PBE0-D3(BJ)": 9.27, "r²SCAN-D4": 9.4, "B2GP-PLYP-D3(BJ)": 9.22, "CCSD(T)": 9.38}, {"member": "e⁻ + SnMe2 → SnMe⁺ + CH3 + 2 e⁻ (X = Me)", "ωB97M-V": 9.09, "PBE0-D3(BJ)": 9.08, "r²SCAN-D4": 9.03, "B2GP-PLYP-D3(BJ)": 9.04, "CCSD(T)": 9.14}, {"member": "e⁻ + SnMeEt → SnMe⁺ + C2H5 + 2 e⁻ (X = Et)", "ωB97M-V": 8.88, "PBE0-D3(BJ)": 8.86, "r²SCAN-D4": 8.81, "B2GP-PLYP-D3(BJ)": 8.87, "CCSD(T)": 8.98}, {"member": "e⁻ + SnMe(CF3) → SnMe⁺ + CF3 + 2 e⁻ (X = CF3, trifluoromethyl)", "ωB97M-V": 9.25, "PBE0-D3(BJ)": 9.11, "r²SCAN-D4": 9.15, "B2GP-PLYP-D3(BJ)": 9.16, "CCSD(T)": 9.28}, {"member": "e⁻ + SnMe(vinyl) → SnMe⁺ + C2H3 + 2 e⁻ (X = vinyl, vinyl)", "ωB97M-V": 9.5, "PBE0-D3(BJ)": 9.49, "r²SCAN-D4": 9.44, "B2GP-PLYP-D3(BJ)": 9.54, "CCSD(T)": 9.57}, {"member": "e⁻ + SnMe(SiH3) → SnMe⁺ + SiH3 + 2 e⁻ (X = SiH3, silyl)", "ωB97M-V": 8.92, "PBE0-D3(BJ)": 8.95, "r²SCAN-D4": 8.92, "B2GP-PLYP-D3(BJ)": 8.93, "CCSD(T)": 8.95}, {"member": "e⁻ + SnMeF → SnMe⁺ + F + 2 e⁻ (X = F)", "ωB97M-V": 11.81, "PBE0-D3(BJ)": 11.73, "r²SCAN-D4": 11.98, "B2GP-PLYP-D3(BJ)": 11.78, "CCSD(T)": 11.88}, {"member": "e⁻ + SnMeCl → SnMe⁺ + Cl + 2 e⁻ (X = Cl)", "ωB97M-V": 10.72, "PBE0-D3(BJ)": 10.76, "r²SCAN-D4": 10.9, "B2GP-PLYP-D3(BJ)": 10.7, "CCSD(T)": 10.74}, {"member": "e⁻ + SnMeBr → SnMe⁺ + Br + 2 e⁻ (X = Br)", "ωB97M-V": 10.09, "PBE0-D3(BJ)": 10.25, "r²SCAN-D4": 10.38, "B2GP-PLYP-D3(BJ)": 10.19, "CCSD(T)": 10.19}, {"member": "e⁻ + SnMeI → SnMe⁺ + I + 2 e⁻ (X = I)", "ωB97M-V": 9.43, "PBE0-D3(BJ)": 9.63, "r²SCAN-D4": 9.71, "B2GP-PLYP-D3(BJ)": 9.59, "CCSD(T)": 9.52}, {"member": "e⁻ + SnMe(NH2) → SnMe⁺ + NH2 + 2 e⁻ (X = NH2, amido)", "ωB97M-V": 9.96, "PBE0-D3(BJ)": 9.93, "r²SCAN-D4": 9.99, "B2GP-PLYP-D3(BJ)": 9.96, "CCSD(T)": 10.04}, {"member": "e⁻ + SnMe(NMe2) → SnMe⁺ + NMe2 + 2 e⁻ (X = NMe2, dimethylamido)", "ωB97M-V": 9.39, "PBE0-D3(BJ)": 9.39, "r²SCAN-D4": 9.44, "B2GP-PLYP-D3(BJ)": 9.51, "CCSD(T)": 9.6}, {"member": "e⁻ + SnMe(OH) → SnMe⁺ + OH + 2 e⁻ (X = OH, hydroxo)", "ωB97M-V": 10.64, "PBE0-D3(BJ)": 10.59, "r²SCAN-D4": 10.75, "B2GP-PLYP-D3(BJ)": 10.66, "CCSD(T)": 10.75}, {"member": "e⁻ + SnMe(OMe) → SnMe⁺ + OCH3 + 2 e⁻ (X = OMe, methoxo)", "ωB97M-V": 10.04, "PBE0-D3(BJ)": 9.97, "r²SCAN-D4": 10.1, "B2GP-PLYP-D3(BJ)": 10.14, "CCSD(T)": 10.23}], "agreement": {"margin": 0.05, "all methods": {"on_each_member's_sign": {"agree": 14, "disagree": 0}, "on_each_pair's_order": {"agree": 81, "disagree": 2, "too_close_to_tell": 8}}, "PBE0-D3(BJ) against ωB97M-V": {"on_each_member's_sign": {"agree": 14, "disagree": 0}, "on_each_pair's_order": {"agree": 85, "disagree": 1, "too_close_to_tell": 5}, "mean_difference": -0.00214, "mean_absolute_difference_as_percent_of_the_mean_size": 0.6, "mean_absolute_difference_in_changes_between_members_as_percent_of_their_mean_size": 10.7}, "r²SCAN-D4 against ωB97M-V": {"on_each_member's_sign": {"agree": 14, "disagree": 0}, "on_each_pair's_order": {"agree": 84, "disagree": 1, "too_close_to_tell": 6}, "mean_difference": 0.0686, "mean_absolute_difference_as_percent_of_the_mean_size": 1.1, "mean_absolute_difference_in_changes_between_members_as_percent_of_their_mean_size": 16.1}, "B2GP-PLYP-D3(BJ) against ωB97M-V": {"on_each_member's_sign": {"agree": 14, "disagree": 0}, "on_each_pair's_order": {"agree": 85, "disagree": 0, "too_close_to_tell": 6}, "mean_difference": 0.0179, "mean_absolute_difference_as_percent_of_the_mean_size": 0.6, "mean_absolute_difference_in_changes_between_members_as_percent_of_their_mean_size": 10.0}, "CCSD(T) against ωB97M-V": {"on_each_member's_sign": {"agree": 14, "disagree": 0}, "on_each_pair's_order": {"agree": 85, "disagree": 0, "too_close_to_tell": 6}, "mean_difference": 0.0864, "mean_absolute_difference_as_percent_of_the_mean_size": 0.9, "mean_absolute_difference_in_changes_between_members_as_percent_of_their_mean_size": 6.7}}}, {"quantity": "the threshold at 0 K of dissociative attachment, with the electron on what remains, in eV", "methods_and_checks": ["A threshold is the least energy that an electron has to bring for the parts at rest, with no barrier or resonance calculated, and a negative one means that the step gives out energy. Single points in PySCF, in a triple-zeta basis with diffuse functions (quadruple zeta for CCSD(T)), on ωB97X-D3(BJ) structures, with a shared spin–orbit shift and, unless the value is vertical, zero-point energy. A member may never have been made. Each ion has the lowest form that any start reached. Other isomers weren't searched for, and may lie lower. Thresholds of attachment aren't checked against measurements."], "members": [{"member": "e⁻ + SnHMe → SnMe⁻ + H (X = H)", "ωB97M-V": 1.77, "PBE0-D3(BJ)": 1.56, "r²SCAN-D4": 1.49, "B2GP-PLYP-D3(BJ)": 1.66, "CCSD(T)": 1.67}, {"member": "e⁻ + SnMe2 → SnMe⁻ + CH3 (X = Me)", "ωB97M-V": 1.54, "PBE0-D3(BJ)": 1.36, "r²SCAN-D4": 1.12, "B2GP-PLYP-D3(BJ)": 1.47, "CCSD(T)": 1.44}, {"member": "e⁻ + SnMeEt → SnMe⁻ + C2H5 (X = Et)", "ωB97M-V": 1.33, "PBE0-D3(BJ)": 1.15, "r²SCAN-D4": 0.9, "B2GP-PLYP-D3(BJ)": 1.31, "CCSD(T)": 1.27}, {"member": "e⁻ + SnMe(CF3) → SnMe⁻ + CF3 (X = CF3, trifluoromethyl)", "ωB97M-V": 1.71, "PBE0-D3(BJ)": 1.39, "r²SCAN-D4": 1.24, "B2GP-PLYP-D3(BJ)": 1.59, "CCSD(T)": 1.58}, {"member": "e⁻ + SnMe(vinyl) → SnMe⁻ + C2H3 (X = vinyl, vinyl)", "ωB97M-V": 1.96, "PBE0-D3(BJ)": 1.77, "r²SCAN-D4": 1.53, "B2GP-PLYP-D3(BJ)": 1.98, "CCSD(T)": 1.87}, {"member": "e⁻ + SnMe(SiH3) → SnMe⁻ + SiH3 (X = SiH3, silyl)", "ωB97M-V": 1.38, "PBE0-D3(BJ)": 1.23, "r²SCAN-D4": 1.01, "B2GP-PLYP-D3(BJ)": 1.37, "CCSD(T)": 1.25}, {"member": "e⁻ + SnMeF → SnMe⁻ + F (X = F)", "ωB97M-V": 4.26, "PBE0-D3(BJ)": 4.02, "r²SCAN-D4": 4.07, "B2GP-PLYP-D3(BJ)": 4.22, "CCSD(T)": 4.18}, {"member": "e⁻ + SnMeCl → SnMe⁻ + Cl (X = Cl)", "ωB97M-V": 3.17, "PBE0-D3(BJ)": 3.04, "r²SCAN-D4": 2.98, "B2GP-PLYP-D3(BJ)": 3.13, "CCSD(T)": 3.04}, {"member": "e⁻ + SnMeBr → SnMe⁻ + Br (X = Br)", "ωB97M-V": 2.54, "PBE0-D3(BJ)": 2.53, "r²SCAN-D4": 2.47, "B2GP-PLYP-D3(BJ)": 2.63, "CCSD(T)": 2.48}, {"member": "e⁻ + SnMeI → SnMe⁻ + I (X = I)", "ωB97M-V": 1.88, "PBE0-D3(BJ)": 1.92, "r²SCAN-D4": 1.8, "B2GP-PLYP-D3(BJ)": 2.03, "CCSD(T)": 1.82}, {"member": "e⁻ + SnMe(NH2) → SnMe⁻ + NH2 (X = NH2, amido)", "ωB97M-V": 2.41, "PBE0-D3(BJ)": 2.21, "r²SCAN-D4": 2.08, "B2GP-PLYP-D3(BJ)": 2.4, "CCSD(T)": 2.33}, {"member": "e⁻ + SnMe(NMe2) → SnMe⁻ + NMe2 (X = NMe2, dimethylamido)", "ωB97M-V": 1.85, "PBE0-D3(BJ)": 1.67, "r²SCAN-D4": 1.53, "B2GP-PLYP-D3(BJ)": 1.95, "CCSD(T)": 1.9}, {"member": "e⁻ + SnMe(OH) → SnMe⁻ + OH (X = OH, hydroxo)", "ωB97M-V": 3.09, "PBE0-D3(BJ)": 2.87, "r²SCAN-D4": 2.84, "B2GP-PLYP-D3(BJ)": 3.1, "CCSD(T)": 3.05}, {"member": "e⁻ + SnMe(OMe) → SnMe⁻ + OCH3 (X = OMe, methoxo)", "ωB97M-V": 2.49, "PBE0-D3(BJ)": 2.25, "r²SCAN-D4": 2.19, "B2GP-PLYP-D3(BJ)": 2.58, "CCSD(T)": 2.53}], "agreement": {"margin": 0.05, "all methods": {"on_each_member's_sign": {"agree": 14, "disagree": 0}, "on_each_pair's_order": {"agree": 81, "disagree": 2, "too_close_to_tell": 8}}, "PBE0-D3(BJ) against ωB97M-V": {"on_each_member's_sign": {"agree": 14, "disagree": 0}, "on_each_pair's_order": {"agree": 85, "disagree": 1, "too_close_to_tell": 5}, "mean_difference": -0.172, "mean_absolute_difference_as_percent_of_the_mean_size": 7.9, "mean_absolute_difference_in_changes_between_members_as_percent_of_their_mean_size": 10.7}, "r²SCAN-D4 against ωB97M-V": {"on_each_member's_sign": {"agree": 14, "disagree": 0}, "on_each_pair's_order": {"agree": 84, "disagree": 1, "too_close_to_tell": 6}, "mean_difference": -0.295, "mean_absolute_difference_as_percent_of_the_mean_size": 13.2, "mean_absolute_difference_in_changes_between_members_as_percent_of_their_mean_size": 16.4}, "B2GP-PLYP-D3(BJ) against ωB97M-V": {"on_each_member's_sign": {"agree": 14, "disagree": 0}, "on_each_pair's_order": {"agree": 85, "disagree": 0, "too_close_to_tell": 6}, "mean_difference": 0.00286, "mean_absolute_difference_as_percent_of_the_mean_size": 2.8, "mean_absolute_difference_in_changes_between_members_as_percent_of_their_mean_size": 10.3}, "CCSD(T) against ωB97M-V": {"on_each_member's_sign": {"agree": 14, "disagree": 0}, "on_each_pair's_order": {"agree": 85, "disagree": 0, "too_close_to_tell": 6}, "mean_difference": -0.0693, "mean_absolute_difference_as_percent_of_the_mean_size": 3.7, "mean_absolute_difference_in_changes_between_members_as_percent_of_their_mean_size": 6.7}}}]}